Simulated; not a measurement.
{"formula": "Ba3CaRuO6", "space_group": "R-3c", "property": "surface energy and band edges", "of": {"face": "(1 0 -1 1)", "terminations": ["O, with BaCa at 0.16 Å beneath it as cut", "Ba, with O at 0.19 Å beneath it as cut"]}, "method": {"name": "r²SCAN on a slab, with HSE06 for the band edges that are marked so", "program": "dft", "known_error": "Magnets with a gap are untested, and on ten faces of other crystals ionisation energies were on average 0.8 eV too low in r²SCAN and 0.4 eV off in HSE06, and up to 1.7 and 1.1 too low."}, "notes": ["The slab was started in the crystal's magnetic order, and no other was tried at the face.", "The moments are sizes, for each element's outermost atoms, however deep those lie. Each is within a sphere whose radius is about 0.4 of its atom's shortest bond, so a change in that bond at the face changes the value by that alone.", "The cut breaks 19.9 Ba–O (2.69 to 2.92 Å), 4.0 Ca–O (2.36 Å) and 2.0 Ru–O (2.04 Å) bonds per nm², for the two new faces together.", "The slab's two sides differ, so its energy and stress are their means, and any pair of numbers is in the order of the terminations.", "The slab's atoms weren't shaken in DFT, so any distortion that orders the orbitals at the face may have been missed. In our tests with a U on six faces whose ions have a choice of orbitals, shaking lowered two surface energies, by 12 and 23%.", "The slab is bare and stoichiometric. A learned potential (PET-OMat) chose its cut and starting positions, from which r²SCAN relaxed it, with its middle held. A reconstruction may have been missed.", "The remaining notes are on the crystal's structure and ground state.", "r²SCAN can choose the wrong magnetic order, or give one to a crystal that really has none."], "caution": "The crystal's structure or ground state is in some doubt; see the notes after the results.", "values": {"mean_surface_energy_J_per_m2": 1.01, "ionisation_energy_eV": [1.9, 2.34], "electron_affinity_eV": [1.48, 1.92], "ionisation_energy_hse06_eV": [2.77, 3.26], "electron_affinity_hse06_eV": [0.93, 1.43], "mean_tensile_surface_stress_averaged_over_directions_N_per_m": 0.6, "outer_atoms_move_out_from_slab_middle_A": [{"O": -0.12}, {"Ba": -0.15}], "moment_within_spheres_of_topmost_atoms_μB": [{"Ru": 1.09}, {"Ru": 0.92}], "their_moment_within_spheres_in_the_crystal_μB": [{"Ru": 1.17}, {"Ru": 1.17}]}, "structure": {"cell": {"a": 10.308, "c": 11.613}, "sites": [["Ba", "18e", 0.361, 0, 0.25], ["Ca", "6a", 0, 0, 0.25], ["Ru", "6b", 0, 0, 0], ["O", "36f", 0.0198, 0.1686, 0.3956]], "relaxed_in": "r²SCAN", "starting_structure": "a guess, made by putting other elements into another crystal's structure, and relaxing or resizing it with learned potentials", "slab": {"atoms": 66, "thickness_A": 21.2, "surface_cell": {"a": 7.1, "b": 7.1, "gamma": 93.1}}}, "ground_state": {"method": "r²SCAN", "program": "dft", "energy_above_hull_meV_per_atom": 0, "magnetic_order": "antiferromagnetic"}, "notes_on_the_results": {"notes": ["The remaining notes are on the crystal's structure and ground state.", "Without a U, the gap in r²SCAN of a compound with moments on an open d shell can be several times too narrow.", "The ground state leaves out spin–orbit coupling, which is strong on Ru, and can change or remove the moments, and with them the order and any gap."]}, "run_times": {"this_property": ["The learned potential PET-OMat, first guess at the structure, which DFT may not use (22 atoms): 16 s on 4 vCPUs (AMD EPYC).", "The learned potential PET-OMat, screening and relaxations of candidate slabs, 4 runs: from 82 s (at most 96 atoms, 1 face) to 4.1 min (at most 96 atoms, 10 faces) on 16 vCPUs (AMD EPYC), summing to 10 min.", "r²SCAN relaxation in a fixed cell, 9 runs (spin-polarised, cell with vacuum): from 2.4 min (44 atoms, 16 k-points, 7 steps) to 16 min (110 atoms, 12 k-points, 7 steps) on 16 vCPUs (AMD EPYC), summing to 58 min.", "r²SCAN single point, 18 runs (spin-polarised): from 19 s (22 atoms, 84 k-points) to 18 min (110 atoms, 48 k-points, cell with vacuum) on 16 vCPUs (AMD EPYC), summing to 63 min.", "r²SCAN single point with band energies, 5 runs (spin-polarised): from 9 s (22 atoms, 54 k-points, bands at 1 k-point) to 25 min (110 atoms, 48 k-points, bands at 17 k-points, cell with vacuum) on 16 vCPUs (AMD EPYC), summing to 45 min.", "r²SCAN single point with band energies (22 atoms, 3×3×3 k-mesh, bands at 1 k-point, spin-polarised): 15 s on 4 vCPUs (AMD EPYC).", "HSE06 single point with band energies (22 atoms, 3×3×3 k-mesh, bands at 2 k-points, spin-polarised): 80 s on 16 vCPUs (AMD EPYC).", "HSE06 single point, 3 runs (spin-polarised, cell with vacuum): from 6.3 min (44 atoms, 9 k-points) to 13 min (66 atoms, 6 k-points) on 16 vCPUs (AMD EPYC), summing to 27 min.", "HSE06 single point, unfinished (66 atoms, 6 k-points, spin-polarised, cell with vacuum): 5.0 h on 32 vCPUs (Intel Xeon).", "Together these used 214 vCPU-hours.", "These runs were for 4 cuts of its faces together."]}}